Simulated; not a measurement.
{"formula": "Sc3HfRu4", "space_group": "R-3m", "property": "optical response and colour of a metal", "method": {"name": "r²SCAN", "program": "dft", "known_error": "In our tests on 21 metals, its reflectance near 633 nm missed the measured one by 4 percentage points in the median, but by 19 to 28 in copper, TiN and AuAl₂, and in an earlier test by 38 in VN."}, "notes": ["The spectrum is that of independent particles, without local fields or spin–orbit coupling. The free electrons' damping isn't calculated, but taken as 0.1 eV. The transitions between bands are smeared by 0.1 eV, and their lifetimes, which would smooth peaks and dips, are left out.", "A reflectance is a flat surface's at normal incidence, and the colour is that of its mirror reflection in daylight. They and ε are means over polarisations. The film is free-standing and has that mean ε, and the sunlight is AM1.5G. The sphere is far smaller than the wavelength, and a value for a range is a mean over photon energy. The dip is the lowest clear local minimum from 390 to 750 nm, and its place is only rough.", "The lowest plasmon is taken as the first energy at which ε₁ rises through zero with an ε₂ under 2, or under 5 if that zero is sharp. The strongest peak of energy loss can lie far higher. Over 8 eV ε₁ often grazes zero, so the plasmon can be many eV wide, and another zero could have counted. Its energy hasn't been tested against measurement."], "values": {"unscreened_plasma_energy_of_free_electrons_eV": 6.5, "polarisation_of_plasmon_and_onset": "none, as they are those of the mean ε", "lowest_plasmon_eV": 11.46, "interband_onset_eV": null, "reflectance_percent": {"450 nm": 41, "550 nm": 46, "633 nm": 38, "650 nm": 36}, "permittivity_at_633_nm": {"ε1": 8.7, "ε2": 11}, "dip_in_reflectance": {"wavelength_nm": 700, "reflectance_percent": 31}, "interband_ε2": {"0.5 eV": 31, "0.75 eV": 13, "1 eV": 4.9, "1.25 eV": 3.1, "1.5 eV": 7.1, "2 eV": 12, "3 eV": 13, "5 eV": 13}, "colour_CIELAB": {"L*": 72, "a*": -7, "b*": 3, "C*": 7}, "sunlight_absorbed_by_an_opaque_piece_percent": 42, "daylight_through_a_10_nm_film_percent": 29, "width_of_hyperbolic_range_eV": 0.0, "absorption_of_a_small_sphere_in_water_um2_per_um3": {"400 to 700 nm": 12, "700 to 1350 nm": 11}, "mean_interband_ε2_from_800_to_2500_nm": 9.8}, "structure": {"cell": {"a": 4.528, "c": 22.141}, "sites": [["Sc", "3a", 0, 0, 0], ["Sc", "6c", 0, 0, 0.2513], ["Hf", "3b", 0, 0, 0.5], ["Ru", "6c", 0, 0, 0.1261], ["Ru", "6c", 0, 0, 0.3763]], "relaxed_in": "r²SCAN", "starting_structure": "a calculated one from the Alexandria database"}, "ground_state": {"method": "r²SCAN", "program": "dft", "energy_above_hull_meV_per_atom": 0, "magnetic_order": "none"}, "notes_on_the_results": {"notes": ["The mean ε₁ first rises through zero at 1.66 eV, but with an ε₂ of 7.3 that is too damped to count as a plasmon. The lowest zero that is sharp, or has little loss, is the plasmon at 11.46 eV.", "Up to 8 eV, the mean ε₂ of the transitions between bands has local peaks of 16 at 2.3 eV and 23 at 4.0 eV. It is already over 1 at 0.3 eV, the lowest energy that is looked at, so no onset is given. A clear window, in which it stays under 1 just above the plasmon, is looked for only where the plasmon lies under 5 eV.", "Between 0.5 and 5 eV, a small sphere of it in water absorbs with its most prominent peak at 1.61 eV, where its cross-section for each volume is 21 μm² per μm³ and ε is −1.6 + 7.6i. By 5 eV that cross-section has risen further, to 37. The sphere's plasmon needs ε₁ near −3.5 and a small ε₂."]}, "run_times": {"this_property": ["r²SCAN single point with independent-particle optics (8 atoms, 500 k-points, 143 bands, k·p interpolation between the k-points): 1.9 min on 4 vCPUs (Intel Xeon)."]}}